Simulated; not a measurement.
{"formula": "LaNi12B6", "space_group": "Cmc2_1", "property": "sound speeds, the Debye temperature, and rough estimates of the thermal conductivity", "method": {"name": "Christoffel's equation for sound, starting from the crystal as relaxed in revPBE", "program": "dft", "run_in": "revPBE", "by_quantity": ["Debye temperature, longitudinal speed of sound, transverse speed of sound: revPBE, from the elastic constants"], "in_general": "The elastic constants, from strained cells in the ground state's own method, give the speeds and the Debye temperature. Cahill's model gives the conductivity of a glass, and Slack's formula a rough one for the crystal, with no scattering calculated and the anharmonicity guessed from Poisson's ratio. In our test on 51 measured crystals, with r²SCAN's elastic constants, Slack's was typically off by a factor of 2.6, either way. The ground state's own program gives the stresses. Our own scripts fit the elastic constants to them, and apply the published formulas."}, "values": {"longitudinal_sound_speed_of_a_polycrystal_in_km/s": 6.32, "shear_sound_speed_of_a_polycrystal_in_km/s": 3.46, "Debye_mean_of_the_sound_speeds_in_km/s": 3.86, "highest_sound_speed_in_any_direction_in_km/s": 6.49, "lowest_sound_speed_in_any_direction_in_km/s": 3.1, "acoustic_impedance_of_a_polycrystal_in_MRayl": 47.4, "Debye_temperature_from_the_elastic_constants_in_K": 523, "least_lattice_thermal_conductivity_at_300_K_by_Cahill's_model_in_W/(m_K)": 1.26, "lattice_thermal_conductivity_at_300_K_by_Slack's_formula_in_W/(m_K)": null}, "structure": {"cell": {"a": 9.671, "b": 7.461, "c": 11.159}, "sites": [["La", "4a", 0, 0.1672, -0.0004], ["Ni", "4a", 0, 0.2247, 0.399], ["Ni", "4a", 0, 0.4292, 0.5846], ["Ni", "8b", 0.1335, 0.0136, 0.2427], ["Ni", "8b", 0.133, 0.3276, 0.7644], ["Ni", "8b", 0.1328, 0.343, 0.2251], ["Ni", "8b", 0.1818, 0.1881, 0.5621], ["Ni", "8b", 0.1902, 0.466, 0.4325], ["B", "4a", 0, 0.1644, 0.6676], ["B", "4a", 0, 0.4864, 0.337], ["B", "8b", 0.2052, 0.1913, 0.3777], ["B", "8b", 0.2129, 0.4632, 0.6133]], "relaxed_in": "revPBE", "starting_structure": "a measured one from the Crystallography Open Database"}, "notes_on_the_results": {"notes": ["Sound, from the elastic constants by the DFT code's revPBE: in a polycrystal 6.32 km/s lengthwise and 3.46 in shear, from a bulk modulus of 180 GPa, a shear modulus of 89.8 GPa and a density of 7.49 g/cm³. Its acoustic impedance is 47.4 MRayl.", "The three waves' speeds in km/s are 6.49, 3.57 and 3.10 along a; 6.49, 3.54 and 3.10 along b; 6.21, 3.57 and 3.54 along c. Over all directions they range from 3.10 to 6.49.", "Debye temperature: 523 K, from a mean speed of 3.86 km/s, which is over the single crystal's directions and weights the slowest waves most.", "Cahill's model gives 1.26 W/(m K) at 300 K for the conductivity that its lattice would have as a glass, which is roughly the least that it could have.", "In revPBE it is a metal, whose electrons carry and scatter heat, so Slack's estimate is left out."]}, "run_times": {"this_calculation": ["revPBE relaxation in a fixed cell for the elastic constants, 6 runs (38 atoms, 600 k-points): from 21 min to 51 min (both of those: 6 steps) on 16 vCPUs (AMD EPYC), summing to 2.9 h."]}}